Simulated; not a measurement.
{"formula": "MnGeN2", "space_group": "Pna2_1", "property": "phonon spectrum", "method": {"name": "harmonic phonons by finite displacements in r²SCAN", "program": "The DFT code for the forces and phonopy 4.13 for the interpolation, with our own scripts for the force constants and sums", "known_error": "In our tests of r²SCAN on magnetic insulators, mostly with a U, the highest optical frequency at Γ, without any longitudinal shift, was typically 1% from the measured one and at worst 35% (17 crystals), and the entropy, which lacks the spins' part, up to 22% too low (4)."}, "notes": ["The force constants are from frozen waves at 8 distinct wavevectors, on a superlattice that is at least 10 Å across.", "The LO–TO splitting is from Born charges and ε∞ found by perturbation theory with PBEsol+U, on the crystal as relaxed in PBEsol+U, with a U of 3.9 eV on Mn, so the longitudinal modes and the highest frequency are less sure than the rest.", "The optical frequencies at Γ are without the shift of the longitudinal modes.", "The sums over the modes are given whether or not the crystal survives to each temperature, and leave out anharmonicity, thermal expansion and the spins' part.", "An instability between the calculated wavevectors could be missed, as could a weak one to a uniform strain.", "The Debye temperature is that of a Debye spectrum with the same mean frequency, and can lie far from the usual one, which rests on the sound waves.", "The dispersion's lines are in the reciprocal axes of the conventional cell, and run from Γ up to the wave that doubles the primitive cell. A point with * is interpolated, which is least sure for the lowest branches, and can make a real mode imaginary. At ζ = 0 the longitudinal modes have their shift for that direction.", "Wavevectors q are in the reciprocal axes of the conventional cell.", "The remaining notes are on the crystal's structure and ground state.", "A real form can lie above another if it is made at high pressure or temperature. DFT can also misrank two forms, as r²SCAN puts rutile above anatase, and hcp Co above bcc.", "r²SCAN can choose the wrong magnetic order, or give one to a crystal that really has none."], "caution": "The crystal's structure or ground state is in some doubt; see the notes after the results.", "structure": {"cell": {"a": 5.451, "b": 6.61, "c": 5.256}, "sites": [["Mn", "4a", 0.0781, 0.125, 0], ["Ge", "4a", 0.0722, 0.625, 0.0008], ["N", "4a", 0.0625, 0.6048, 0.355], ["N", "4a", 0.1018, 0.1459, 0.3978]], "relaxed_in": "r²SCAN", "starting_structure": "a calculated one from the Materials Project"}, "values": {"has_imaginary_modes": false, "highest_frequency_cm-1": 793, "optical_frequencies_at_gamma_cm-1": [122, 128, 131, 150, 150, 154, 163, 175, 185, 186, 192, 207, 223, 233, 261, 264, 299, 299, 315, 317, 329, 425, 441, 444, 447, 468, 470, 487, 503, 546, 561, 565, 580, 588, 623, 626, 638, 708, 714, 724, 733, 741, 761, 761, 770], "highest_longitudinal_frequency_at_gamma_cm-1": 793, "frequencies_at_zone_boundary_cm-1": {"q = (0, 1/2, 0)": [86, 86, 89, 89, 145, 145, 165, 165, 178, 178, 182, 182, 196, 196, 201, 201, 216, 216, 280, 280, 304, 304, 317, 317, 434, 434, 457, 457, 469, 469, 500, 500, 565, 565, 570, 570, 620, 620, 659, 659, 710, 710, 739, 739, 760, 760, 773, 773], "q = (0, 0, 1/2)": [97, 97, 97, 97, 143, 143, 144, 144, 154, 154, 158, 158, 196, 196, 199, 199, 225, 225, 300, 300, 311, 311, 329, 329, 442, 442, 443, 443, 473, 473, 497, 497, 570, 570, 577, 577, 622, 622, 640, 640, 711, 711, 712, 712, 769, 769, 775, 775], "q = (1/2, 0, 0)": [99, 99, 104, 104, 126, 126, 149, 149, 165, 165, 168, 168, 204, 204, 210, 210, 218, 218, 289, 289, 309, 309, 318, 318, 431, 431, 456, 456, 466, 466, 506, 506, 557, 557, 589, 589, 610, 610, 625, 625, 716, 716, 735, 735, 760, 760, 774, 774], "q = (1/2, 1/2, 0)": [109, 109, 112, 112, 141, 141, 147, 147, 171, 171, 178, 178, 212, 212, 218, 218, 240, 240, 246, 246, 302, 302, 313, 313, 445, 445, 447, 447, 478, 478, 488, 488, 563, 563, 595, 595, 604, 604, 638, 638, 718, 718, 734, 734, 758, 758, 774, 774], "q = (0, 1/2, 1/2)": [112, 112, 118, 118, 138, 138, 145, 145, 165, 165, 167, 167, 197, 197, 208, 208, 244, 244, 254, 254, 313, 313, 326, 326, 428, 428, 459, 459, 464, 464, 504, 504, 567, 567, 590, 590, 618, 618, 652, 652, 709, 709, 718, 718, 769, 769, 773, 773], "q = (1/2, 1/2, 1/2)": [124, 124, 132, 132, 149, 149, 151, 151, 167, 167, 169, 169, 178, 178, 179, 179, 273, 273, 274, 274, 302, 302, 303, 303, 435, 435, 454, 454, 470, 470, 505, 505, 585, 585, 587, 587, 619, 619, 632, 632, 707, 707, 716, 716, 769, 769, 777, 777], "q = (1/2, 0, 1/2)": [130, 130, 130, 130, 141, 141, 141, 141, 159, 159, 159, 159, 177, 177, 177, 177, 259, 259, 259, 259, 324, 324, 324, 324, 441, 441, 441, 441, 492, 492, 492, 492, 582, 582, 582, 582, 623, 623, 623, 623, 709, 709, 709, 709, 774, 774, 774, 774]}, "dispersion_cm-1": {"(ζ, 0, 0)": {"ζ = 0": [0, 0, 0, 122, 128, 131, 150, 151, 154, 163, 175, 185, 186, 192, 208, 223, 233, 262, 264, 299, 299, 315, 317, 329, 425, 444, 447, 449, 470, 487, 503, 512, 546, 561, 580, 588, 601, 623, 626, 638, 708, 724, 733, 741, 759, 761, 761, 791], "ζ = 1/4*": [52, 56, 100, 120, 126, 140, 146, 148, 151, 159, 173, 173, 178, 197, 205, 221, 227, 261, 273, 291, 305, 312, 316, 325, 426, 439, 449, 456, 469, 476, 504, 509, 549, 562, 582, 590, 605, 615, 628, 631, 710, 722, 733, 739, 759, 760, 765, 785], "ζ = 1/2": [99, 99, 104, 104, 126, 126, 149, 149, 165, 165, 168, 168, 204, 204, 210, 210, 218, 218, 289, 289, 309, 309, 318, 318, 431, 431, 456, 456, 466, 466, 506, 506, 557, 557, 589, 589, 610, 610, 625, 625, 716, 716, 735, 735, 760, 760, 774, 774]}, "(0, ζ, 0)": {"ζ = 0": [0, 0, 0, 122, 128, 131, 149, 151, 154, 163, 175, 185, 186, 192, 207, 223, 234, 261, 264, 299, 302, 316, 317, 329, 425, 441, 444, 447, 468, 478, 499, 503, 546, 561, 565, 580, 622, 626, 638, 665, 708, 714, 733, 741, 759, 761, 770, 781], "ζ = 1/4*": [46, 46, 88, 118, 119, 142, 144, 155, 166, 177, 178, 183, 193, 196, 208, 219, 226, 227, 277, 291, 301, 312, 315, 324, 427, 441, 450, 450, 466, 477, 499, 503, 553, 563, 566, 578, 622, 622, 647, 664, 708, 712, 735, 741, 759, 761, 771, 779], "ζ = 1/2": [86, 86, 89, 89, 145, 145, 165, 165, 178, 178, 182, 182, 196, 196, 201, 201, 216, 216, 280, 280, 304, 304, 317, 317, 434, 434, 457, 457, 469, 469, 500, 500, 565, 565, 570, 570, 620, 620, 659, 659, 710, 710, 739, 739, 760, 760, 773, 773]}, "(0, 0, ζ)": {"ζ = 0": [0, 0, 0, 122, 128, 131, 149, 151, 154, 163, 175, 185, 186, 192, 207, 225, 233, 261, 264, 299, 301, 315, 317, 329, 425, 441, 445, 468, 470, 480, 487, 503, 546, 565, 580, 588, 623, 626, 638, 641, 708, 714, 724, 733, 761, 761, 770, 793], "ζ = 1/4*": [53, 54, 110, 121, 126, 133, 145, 147, 151, 155, 163, 169, 185, 195, 205, 206, 216, 268, 280, 304, 309, 313, 322, 323, 428, 442, 444, 461, 469, 478, 491, 502, 557, 566, 577, 587, 623, 624, 639, 641, 709, 713, 716, 723, 765, 766, 770, 787], "ζ = 1/2": [97, 97, 97, 97, 143, 143, 144, 144, 154, 154, 158, 158, 196, 196, 199, 199, 225, 225, 300, 300, 311, 311, 329, 329, 442, 442, 443, 443, 473, 473, 497, 497, 570, 570, 577, 577, 622, 622, 640, 640, 711, 711, 712, 712, 769, 769, 775, 775]}}, "density_of_states": {"bin_width_cm-1": 40, "percent_of_modes": [0, 1, 5, 12, 12, 6, 3, 9, 2, 0, 3, 9, 5, 1, 8, 6, 2, 6, 3, 8]}, "mean_frequency_cm-1": 400, "mean_frequency_by_element_cm-1": {"Mn": 195, "Ge": 273, "N": 567}, "debye_temperature_of_the_mean_frequency_K": 768, "widest_gap_cm-1": 96, "branch_groups": [{"branches": 24, "range_cm-1": [0, 329], "kinetic_energy_percent": {"Mn": 47, "Ge": 44}}, {"branches": 8, "range_cm-1": [425, 512], "kinetic_energy_percent": {"N": 90}}, {"branches": 8, "range_cm-1": [546, 665], "kinetic_energy_percent": {"N": 90}}, {"branches": 4, "range_cm-1": [707, 741], "kinetic_energy_percent": {"N": 92}}, {"branches": 4, "range_cm-1": [756, 793], "kinetic_energy_percent": {"N": 94}}], "zero_point_energy_meV_per_atom": 74.5, "vibrational_free_energy_meV_per_atom": {"50 K": 74, "100 K": 73, "200 K": 65, "298 K": 51, "600 K": -29, "1000 K": -188}, "vibrational_entropy_J_per_K_mol_atoms": {"50 K": 0.8, "100 K": 4.0, "200 K": 11.2, "298 K": 17.6, "600 K": 32.0, "1000 K": 44.0}, "isochoric_heat_capacity_J_per_K_mol_atoms": {"50 K": 2.4, "100 K": 7.1, "200 K": 13.8, "298 K": 18.0, "600 K": 22.7, "1000 K": 24.1}, "isochoric_specific_heat_at_298_K_J_per_g_K": 0.462, "mean_on_site_force_constant_N_per_m": {"Mn": 152, "Ge": 424, "N": 288}, "rms_displacement_along_one_axis_at_298_K_Å": {"Mn": 0.077, "Ge": 0.059, "N": 0.07}, "rms_displacement_along_one_axis_at_0_K_Å": {"Mn": 0.043, "Ge": 0.034, "N": 0.051}, "rms_displacement_by_axis_at_298_K_Å": {"Mn": {"a": 0.08, "b": 0.073, "c": 0.077}, "Ge": {"a": 0.059, "b": 0.059, "c": 0.06}, "N": {"a": 0.071, "b": 0.069, "c": 0.07}}}, "ground_state": {"method": "r²SCAN", "program": "dft", "energy_above_hull_meV_per_atom": 7, "magnetic_order": "antiferromagnetic"}, "notes_on_the_results": {"notes": ["The zone's boundary is listed only where a wave doubles the cell. The softest mode there has 46% of its kinetic energy on Ge, 39% on Mn and 15% on N, and moves the atoms mostly along c.", "The forces are those of its calculated antiferromagnetic order at 0 K.", "The remaining notes are on the crystal's structure and ground state.", "The crystal lies 7 meV per atom above another structure of this formula, one from our own calculations in space group I-42d.", "Without a U, the gap in r²SCAN of a compound with moments on an open d shell can be several times too narrow."]}, "run_times": {"this_property": ["r²SCAN single point, 109 runs (spin-polarised): from 21 s (16 atoms, 128 k-points) to 1.8 min (32 atoms, 64 k-points) on 16 vCPUs, summing to 92 min.", "PBEsol+U single point (16 atoms, 54 k-points, spin-polarised): 19 s on 4 vCPUs (AMD EPYC).", "PBEsol+U single point (16 atoms, 200 k-points, spin-polarised): 18 s on 16 vCPUs (AMD EPYC).", "PBEsol+U relaxation (16 atoms, 54 k-points, spin-polarised, 5 steps): 14 s on 16 vCPUs (AMD EPYC).", "PBEsol+U single point with band energies, 2 runs (16 atoms, 200 k-points, spin-polarised): 26 s (bands at 87 k-points) and 28 s (bands at 10 k-points) on 16 vCPUs (AMD EPYC).", "PBEsol+U DFPT permittivity and Born charges with their ground state (16 atoms, 72 k-points, 576-point k-mesh for the field's response in a reduced basis, spin-polarised): 11 min on 32 vCPUs (AMD EPYC).", "phonopy, phonon spectrum and thermal properties from given force constants (16 atoms): 4 s on 4 vCPUs (AMD EPYC).", "phonopy, phonon density of states from given force constants (16 atoms): 3 s on 4 vCPUs (AMD EPYC).", "phonopy, phonon dispersion from given force constants (16 atoms): 2 s on 4 vCPUs (AMD EPYC).", "Together these used 30 vCPU-hours."]}}